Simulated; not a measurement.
{"formula": "MnAlO4", "space_group": "I4_1md", "property": "band gap", "method": {"name": "HSE06, without phonons or spin–orbit coupling", "program": "The DFT code, with its own PAW data", "known_error": "In our tests on 44 magnetic insulators of 3d metals, HSE06 missed the measured gap, mostly an edge of absorption, by 0.7 eV on average, and was usually too wide."}, "notes": ["HSE06 can hold up moments and open a false gap in a compound that is really a metal, as many with one d electron or a mixed valence are.", "The remaining notes are on the crystal's structure and ground state.", "r²SCAN+U can choose the wrong magnetic order, or give one to a crystal that really has none."], "caution": "The crystal's structure or ground state is in some doubt; see the notes after the results.", "values": {"band_gap_eV": 0.12, "gap_type": null, "least_direct_gap_eV": null, "sizes_of_the_largest_moments_within_atomic_spheres_μB": {"Mn": 2.71, "O": 0.57}}, "structure": {"cell": {"a": 6.2, "c": 5.708}, "sites": [["Mn", "4a", 0, 0, 0], ["Al", "4a", 0, 0, 0.4919], ["O", "8b", 0, 0.302, 0.4935], ["O", "8b", 0, 0.3046, 0.9942]], "relaxed_in": "r²SCAN+U (U = 1.7 eV on Mn)", "starting_structure": "a calculated one from the Alexandria database"}, "ground_state": {"method": "r²SCAN+U", "program": "dft", "energy_above_hull_meV_per_atom": 125, "band_gap_eV": 0.0, "magnetic_order": "ferromagnetic"}, "notes_on_the_results": {"notes": ["By itself the majority spin has a gap of 0.12 eV, and the minority spin one of 3.29.", "The band edges were sought over the whole zone, but the least direct gap wasn't.", "HSE06's state is the lowest that the DFT code found in a search among other orbitals, spin states and valences, in the ground state's cell and magnetic order.", "It lies 1.4 meV per atom below the state that HSE06 reaches without a search, which has no gap.", "So the result hangs on a very small difference in energy.", "Atoms of O whose moments are alike in size in r²SCAN+U, at about 0.26 μB, have from 0.19 to 0.57 μB in it.", "Its electrons have less symmetry than the structure, which wasn't relaxed in that state.", "A distortion would probably widen the gap.", "The search can miss a lower state, and doesn't try orders of the charges or orbitals that need a larger cell.", "The gap is from a k-mesh of 125 points, and is 7% narrower on one of 343.", "The remaining notes are on the crystal's structure and ground state.", "The crystal comes out as a metal with its U, which suits insulators: a U favours moments, and an order of charges or orbitals that would open a gap can be missed."]}, "run_times": {"this_property": ["HSE06 single point (12 atoms, 5×5×5 k-mesh, spin-polarised): 66 s on 16 vCPUs (Intel Xeon).", "HSE06 search for a lower state of the electrons (12 atoms, 5×5×5 k-mesh, spin-polarised): 32 min on 16 vCPUs (Intel Xeon).", "HSE06 single point with a search for the band edges (12 atoms, 5×5×5 k-mesh, spin-polarised): 2.1 min on 16 vCPUs (Intel Xeon).", "HSE06 single point with a search for the band edges, on a denser k-mesh (12 atoms, 7×7×7 k-mesh, spin-polarised): 4.5 min on 16 vCPUs (Intel Xeon).", "Together these used 10 vCPU-hours."]}}